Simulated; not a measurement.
{"formula": "ScCoB4", "space_group": "Pbam", "property": "vacancy", "of": {"defect": "B vacancy", "site": ["B", "4h", 0.1133, 0.5477, 0.5], "charge": 0}, "method": {"name": "r²SCAN supercell, relaxed in a fixed cell", "program": "dft", "known_error": "In 25 pure metals the vacancy's energy was 0.3 eV from the measured one on average and up to 1.1 eV off; no alloy or metallic compound was checked, and of magnetic compounds only two oxides, whose O vacancies were 0.3 and 0.9 eV too high."}, "notes": ["It is in a supercell of 96 atoms that repeats every 8.6 Å.", "In the compound the chemical potential of B is at most its element's, and wherever it is lower, the vacancy costs less by as much.", "An element's sites are numbered in the order in which the structure lists them."], "values": {"formation_energy_with_its_atom_put_in_its_element_eV": 1.44, "the_same_with_no_atom_moved_eV": 1.82, "element_as": "α-rhombohedral B (space group R-3m)", "change_of_net_moment_muB": 0.0}, "structure": {"cell": {"a": 5.757, "b": 11.142, "c": 3.204}, "sites": [["Sc", "4g", 0.13, 0.1497, 0], ["Co", "4g", 0.1363, 0.41, 0], ["B", "4h", 0.0215, 0.6936, 0.5], ["B", "4h", 0.1133, 0.5477, 0.5], ["B", "4h", 0.1353, 0.9684, 0.5], ["B", "4h", 0.2115, 0.814, 0.5]], "relaxed_in": "r²SCAN", "starting_structure": "a calculated one from the Materials Project"}, "ground_state": {"method": "r²SCAN", "program": "dft", "energy_above_hull_meV_per_atom": 0, "magnetic_order": "none"}, "notes_on_the_results": {"notes": ["Of the sites that DFT relaxed, the cheapest is B2.", "Relaxing moves the nearest atoms: 3 B by up to 0.26 Å inwards.", "A learned potential (PET-OMat) gave DFT its first guess, and found no other low minimum by pushing the atoms around this vacancy. Further sites were relaxed only with that potential, which puts B3, B1 and B4 higher, though it can misrank them."]}, "run_times": {"this_property": ["The learned potential PET-OMat, relaxations of a supercell with a vacancy (95 atoms, 4 defect positions): 34 s on 16 vCPUs (AMD EPYC).", "r²SCAN relaxation in a fixed cell, 2 runs (32 k-points, 5 steps): 40 s (96 atoms) and 62 s (95 atoms) on 16 vCPUs (AMD EPYC).", "r²SCAN single point, 5 runs: from 25 s (24 atoms, 768 k-points) to 2.8 min (95 atoms, 192 k-points) on 16 vCPUs (AMD EPYC), summing to 7.5 min.", "r²SCAN single point (24 atoms, 128 k-points): 19 s on 4 vCPUs (AMD EPYC).", "Together these used 2.6 vCPU-hours.", "Its runs, timed or not, include those on the perfect crystal, but not any shared ones behind its element's energy."]}}